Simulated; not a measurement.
{"formula": "CsTlHgS2", "space_group": "P2/c", "property": "orbital make-up of the electronic states", "method": {"name": "r²SCAN+rVV10, with Löwdin's projections of the states", "program": "our DFT code", "known_error": "In our tests on 61 crystals, our DFT code and VASP agreed within 0.05 eV on a centre and 1 point on a share nine times in ten, but another choice of orbitals often changes a share by 10 to 60% of itself, and typically moves a centre by 0.1 eV, or by 0.3 for an early metal's d and 0.7 for a metal's p."}, "notes": ["Our DFT code projects the states on free atoms' orbitals, made orthogonal by Löwdin's method, and our own script averages over energy, so counts and shares are approximate.", "A shell's centre is the mean energy of the middle 80% of its filled states, over all its element's atoms, and its marks are the means around their 10% and 90% points. Its count includes its share of the bonds, so a formally empty shell has one too.", "Energies are from the valence-band top, and states are counted down to −17 eV. A shell may have gaps between its marks, so its centre is a mean and needn't be a level. Weight in a distant band can pull a mark far out, and the centre too.", "The shares of the highest filled and the lowest empty state are means over any states that are degenerate with them. Those within 0.3 eV can differ, since a flatter band nearby can outweigh that state.", "The rest of the states lies in shells that aren't named, such as most elements' outer s, or in no orbital, as between the atoms. At the lowest empty state it is so large that the named shells are a poor description. Most metals' empty p shells aren't projected on, so their neighbours' counts and shares take in part of that weight.", "The empty d shell of Cs isn't projected on, so the other atoms' shares take in part of that weight.", "These states are calculated without spin–orbit coupling, which would split Cs 5p, Hg 5d and Tl 6p.", "The remaining notes are on the crystal's structure and ground state.", "The gap in r²SCAN+rVV10 is typically 20 to 30% too narrow, by our tests."], "caution": "The crystal's structure or ground state is in some doubt; see the notes after the results.", "values": {"filled_shells": {"Cs 5p": {"electrons_per_atom": 6.0, "centre_eV": -8.37, "lower_mark_eV": -8.5, "upper_mark_eV": -8.0}, "Tl 6s": {"electrons_per_atom": 1.8, "centre_eV": -4.61, "lower_mark_eV": -7.4, "upper_mark_eV": -0.4}, "Tl 6p": {"electrons_per_atom": 1.3, "centre_eV": null, "lower_mark_eV": null, "upper_mark_eV": -0.9}, "Hg 5d": {"electrons_per_atom": 9.9, "centre_eV": -7.01, "lower_mark_eV": -7.5, "upper_mark_eV": -6.2}, "S 3p": {"electrons_per_atom": 4.9, "centre_eV": -1.89, "lower_mark_eV": -5.1, "upper_mark_eV": -0.6}}, "shares_within_0.3_eV_of_the_valence_band_top_percent": {"S 3p": 73, "Tl 6s": 16, "Tl 6p": 4, "Hg 5d": 2, "the rest": 4}, "shares_within_0.3_eV_of_the_conduction_band_bottom_percent": {"Tl 6p": 53, "S 3p": 22, "the rest": 24}, "shares_of_the_highest_filled_state_percent": {"S 3p": 72, "Tl 6s": 18, "Tl 6p": 4, "Hg 5d": 3, "the rest": 3}, "shares_of_the_lowest_empty_state_percent": {"Tl 6p": 52, "S 3p": 5, "the rest": 44}}, "structure": {"cell": {"a": 7.537, "b": 6.141, "c": 6.955, "beta": 100.96}, "sites": [["Cs", "2e", 0, 0.2377, 0.25], ["Tl", "2f", 0.5, 0.0345, 0.25], ["Hg", "2b", 0.5, 0.5, 0], ["S", "4g", 0.2568, 0.286, 0.8357]], "relaxed_in": "r²SCAN+rVV10", "starting_structure": "a calculated one from the Alexandria database"}, "ground_state": {"method": "r²SCAN+rVV10", "program": "our DFT code", "energy_above_hull_meV_per_atom": 55, "magnetic_order": "none"}, "notes_on_the_results": {"notes": ["Part of Tl 6p lies far down, among the s bands, which pull its lower mark down to −11.9 eV, and can pull its centre too, which comes out at −3.96 eV, so neither is given as a value.", "The highest energy at which Cs 5p holds most of the states is −8.11 eV, and the next band begins 0.40 eV above that.", "The remaining notes are on the crystal's structure and ground state.", "The crystal's relaxation moved far from the starting structure."]}, "run_times": {"this_property": ["Our DFT code, r²SCAN+rVV10 single point with density of states (10 atoms, 4×4×4 k-mesh, 576-point k-mesh for the density of states): 29 s on 16 vCPUs (AMD EPYC)."]}}